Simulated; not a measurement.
{"formula": "Cs2TaClF6", "space_group": "C2/m", "property": "spin–orbit splittings at the band edges", "method": {"name": "r²SCAN with spin–orbit coupling", "program": "dft", "known_error": "In our tests on 11 semiconductors with no atom heavier than tellurium, r²SCAN's split-off energies were typically 5% under the measured ones (in Carrier and Wei, arXiv:cond-mat/0403409), while its gaps are usually too narrow, and its spin splittings have had only one test against measurement (Sakano et al., arXiv:1205.3005)."}, "notes": ["The bands, and so the gap, were made self-consistent with spin–orbit coupling, with no atom moved.", "The crystal has an inversion, which with time reversal keeps every level twofold, so no band's spins are split.", "Coordinates of k are in the reciprocal axes of the conventional cell.", "The remaining notes are on the crystal's structure and ground state.", "The gap of a halide in r²SCAN is typically 25 to 35% too narrow, by our tests.", "With spin–orbit coupling a gap in r²SCAN is usually too narrow, so it needn't be nearer the real one than the gap without."], "values": {"r²SCAN_gap_without_the_coupling_eV": 3.66, "r²SCAN_gap_with_the_coupling_eV": 3.53, "valence_top_at": "zone-boundary point k = (0.5, 0.5, −0.5)", "conduction_bottom_at": "zone-boundary point k = (1, 0, 0)", "valence_spin_splitting_meV": 0, "valence_spin_splitting_coefficient_α_eV_Å": 0, "conduction_split_off_energy_eV": 0.48, "conduction_spin_splitting_meV": 0, "conduction_spin_splitting_coefficient_α_eV_Å": 0}, "structure": {"cell": {"a": 10.75, "b": 5.567, "c": 8.181, "beta": 111.99}, "sites": [["Cs", "4i", 0.215, 0, 0.6796], ["Ta", "2a", 0, 0, 0], ["Cl", "2d", 0, 0.5, 0.5], ["F", "4i", 0.1088, 0, 0.2474], ["F", "8j", 0.1113, 0.2405, 0.9617]], "relaxed_in": "r²SCAN", "starting_structure": "a calculated one from the Alexandria database"}, "ground_state": {"method": "r²SCAN", "program": "dft", "energy_above_hull_meV_per_atom": 38, "magnetic_order": "none"}, "notes_on_the_results": {"notes": ["Without the coupling, the valence edge at the zone-boundary point k = (0.5, 0.5, −0.5) has three levels within 259 meV. With it, the second pair of levels there lies 193 meV lower than the first, and the third 283 meV lower. The closest fit to one threefold level has a split-off energy of 87 meV. That doesn't count as a value, since unrelated levels can fit an energy so far under their spread by chance.", "Without the coupling, the conduction edge at the zone-boundary point k = (1, 0, 0) has three levels within 192 meV. With it, the second pair of levels there lies 106 meV higher than the first, and the third 552 meV higher. That fits one threefold level which the crystal field has split, with a split-off energy of 478 meV, though the levels' orbitals weren't examined.", "The remaining notes are on the crystal's structure and ground state.", "The crystal's relaxation began in space group P-1 with 10 atoms in the primitive cell, and ended within 0.03 Å of the higher symmetry of space group C2/m."]}, "run_times": {"this_property": ["r²SCAN+SOC single point with band energies (10 atoms, 48 k-points, with a search for the band edges over many further k-points): 12 s on 16 vCPUs (Intel Xeon)."]}}